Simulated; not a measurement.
{"formula": "UPu2S6", "space_group": "Immm", "property": "electric field gradients and quadrupole couplings", "method": {"name": "r²SCAN", "program": "dft", "known_error": "In our tests on 74 crystals, none a known magnet or with a U, 83 quadrupole couplings lay typically 10% from the measured ones, but small ones can be far off, and in four salts with nearly degenerate d orbitals Fe's Mössbauer splittings were mostly 1.6 to 3 times too large."}, "notes": ["Spin–orbit coupling is left out, which can move the gradients at and beside U and Pu. In our tests it moved some heavy elements' by next to nothing, and Bi's in Bi₂Se₃ by over half.", "The gradients are those of the magnetic state, whose order, uneven filling of the orbitals or slight distortion can give a site a gradient or an asymmetry that the structure's symmetry forbids.", "The remaining notes are on the crystal's structure and ground state.", "A partly filled 5f shell has several states in r²SCAN, and a calculation can end in one that is up to 0.1 eV per atom above the lowest, with another gap and another ranking of the magnetic orders.", "The ground state's moments on uranium and plutonium are the spins alone, without the orbital moments that spin–orbit coupling brings. The real moments on uranium and plutonium, and their order, may be quite different, or they may vanish.", "r²SCAN puts the filled 5f levels of uranium and plutonium too high and the empty ones too low, which can close a gap, and then makes its magnetic order unreliable.", "r²SCAN can give a metal moments that are too large, or that the real one lacks, and can choose the wrong order."], "caution": "Some of these results are doubtful; see the notes after them.", "values": {"sites": null}, "structure": {"cell": {"a": 4.611, "b": 6.561, "c": 13.506}, "sites": [["U", "2a", 0, 0, 0], ["Pu", "4i", 0, 0, 0.333], ["S", "4h", 0, 0.2591, 0.5], ["S", "8l", 0, 0.2522, 0.1658]], "relaxed_in": "r²SCAN", "starting_structure": "a calculated one from the Alexandria database"}, "ground_state": {"method": "r²SCAN", "program": "dft", "energy_above_hull_meV_per_atom": 9, "magnetic_order": "ferromagnetic", "kind_of_order_is_decided_in_this_method": false}, "notes_on_the_results": {"notes": ["The gradients are for atoms at rest. Vzz is the tensor's principal value of largest size, in 10²¹ V/m², and η its asymmetry. C_Q is the size of eQVzz/h, for ³³S, which has spin 3/2 and Q = −69.4 mb (Stone, IAEA, INDC(NDS)-0833, 2021). A site's number counts its element's sites in the structure's order. None is given as a value, since a gradient at S didn't settle.", "The gradient at S1 didn't settle, since its Vzz of about −0.22 changes by 1.19 on a coarser mesh of k-points.", "The gradient at S2 didn't settle, since its Vzz of about −0.70 changes by 0.91 on a coarser mesh of k-points.", "Vzz at other sites: U −16.5, Pu −11.3. Vzz at U and Pu is unsure, since the f shell may be partly filled, and this calculation can't be relied on for which of its orbitals are filled.", "At another element's site that isn't called unsure, a coarser mesh of k-points may change the gradient by up to a quarter, or by 0.04 × 10²¹ V/m² where it is small.", "The remaining notes are on the crystal's structure and ground state.", "The magnetic order is undecided, since an order that lay near or below parallel spins in rougher runs has no final run on this structure.", "Spin–orbit coupling takes the ground state's density of states at the Fermi level from 0.36 to 0.57 per eV per atom. So large a change may come from a sharp peak, and is then unreliable."]}, "run_times": {"this_property": ["r²SCAN single point with electric field gradients, with its SCF unconverged (18 atoms, 540 k-points, spin-polarised): 23 min on 16 vCPUs (Intel Xeon).", "r²SCAN single point with electric field gradients (18 atoms, 540 k-points, spin-polarised): 4.6 min on 16 vCPUs (AMD EPYC).", "r²SCAN single point with electric field gradients (18 atoms, 288 k-points, spin-polarised): 27 min on 32 vCPUs (Intel Xeon).", "Together these used 22 vCPU-hours."]}}